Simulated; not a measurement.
{"guest": "S", "face": "Pt(111)", "about": "S in place of Pt, from the face inwards. That bears on whether it gathers at the face of a growing film of Pt, or is buried in it.", "method": "Plane-wave PAW DFT in VASP 6.6.1, with its usual datasets at 450 eV. rev-vdW-DF2 made the structures, from the proposals of the learned potential PET-MAD. RPBE, BEEF-vdW and r²SCAN+rVV10 are single points on those, with all lengths scaled to each one's own lattice. The face is an ideal one, in a small cell with no other defect, and energies are electronic unless they say otherwise. The slab is Pt42, 11.4 Å thick with its lowest 14 atoms held, in a cell of 0.47 nm² by 24.9 Å. Its k-mesh is 3×3 for structures and 5×5 for energies, which are extrapolated from a Gaussian smearing of 0.2 eV, and have a dipole correction. The slab's runs have no spin, and each state was tested for a magnet from one start in rev-vdW-DF2. Against rev-vdW-DF2's, lengths are +1.0% in RPBE, +1.1% in BEEF-vdW, -0.4% in r²SCAN+rVV10. The guest is counted from H2S less H2, in the gas, and the atom that it replaces from solid Pt.", "search": "One Pt atom was replaced in each of 3 of its planes. At each site, PET-MAD relaxed 32 starts up to 1.5 Å off the site, and DFT the lowest one or two that stayed within 2.4 Å of it and left the other atoms on theirs. Any structure in which whole planes of the film had slid was set aside, even if lower, since these values are for the unfaulted film. The guest may be lower between the atoms, on top of the face, or where a neighbour has filled the site, none of which is sought here, and nor is any barrier.", "known_errors": ["Our check against measurements, mostly quoted ones, had only lone atoms in pure metals, with no halogen and only two on a lattice site. It added the interstitials' zero-point energies. For the deepest H's energy against the enthalpy of solution in the bulk, in 14 cases (H), rev-vdW-DF2 was off by a mean 0.11 eV (24% of their mean size), and by 21% in the changes between them, which met our mark. The first figure is 42% in RPBE, 52% in BEEF-vdW and 23% in r²SCAN+rVV10. For the face's state against the deepest, beside the enthalpy of segregation, in 15 cases (C, S, Si and H), rev-vdW-DF2 was off by a mean 0.29 eV (23% of their mean size), and by 56% in the changes between them, which missed our mark. The first figure is 25% in RPBE, 25% in BEEF-vdW and 30% in r²SCAN+rVV10. Those on a lattice site were off by 0.70 eV (50%) and 0.75 eV (79%), against measurements that we had marked beforehand as weak.", "In random samples, the differences between a case's states and tops moved by a mean 0.01 eV (1% of their mean size) and at most 0.10 eV, in 174 cases, with two more k-points each way in rev-vdW-DF2. Lone atoms' formation energies then moved by a mean 0.01 eV (1% of their mean size) and at most 0.14 eV, in 171 cases. The Bader charges' grid wasn't tested.", "Our DFT code, a second code with its own datasets, differed on the energies between states and tops by a mean 0.02 eV (1% of their mean size) and at most 0.14 eV, in 122 cases, and in r²SCAN+rVV10 by a mean 0.02 eV (1% of their mean size) and at most 0.15 eV, in 122 cases. It didn't repeat the formation energies.", "On lattice sites, a larger slab moved those differences in rev-vdW-DF2 by a mean 0.11 eV (13% of their mean size) and at most 0.53 eV, in 18 cases, and the formation energies by a mean 0.09 eV (5% of their mean size) and at most 0.59 eV, in 20 cases.", "Between the atoms, a larger slab moved those differences in rev-vdW-DF2 by a mean 0.08 eV (4% of their mean size) and at most 0.37 eV, in 9 cases, and the formation energies by a mean 0.05 eV (4% of their mean size) and at most 0.20 eV, in 9 cases.", "With three times the starts, on the same potential, 1 of 119 states and 1 of 15 tops were new or over 0.05 eV lower."], "sites": [{"site_under_the_outermost_atoms_Å": 0.0, "the_guest_lies": "beside or over the vacancy, rather than in it", "formation_energy_eV": {"rev-vdW-DF2": -0.51, "RPBE": -0.12, "BEEF-vdW": -0.4, "r²SCAN+rVV10": -0.52, "range": "0.40 eV, 103% of their mean size", "signs": "agree"}, "energy_over_that_at_4.6_Å_eV": {"rev-vdW-DF2": -1.31, "RPBE": -1.4, "BEEF-vdW": -1.34, "r²SCAN+rVV10": -1.48, "range": "0.17 eV, 12% of their mean size", "signs": "agree"}, "in_rev-vdW-DF2": {"move_off_the_site_Å": 2.0, "height_over_the_clean_face's_outermost_atoms_Å": 1.38, "nearest_neighbours_Å": {"Pt": [2.21, 2.21]}, "bader_charge_e": -0.05, "largest_move_of_a_film_atom_Å": 0.13, "it_and_its_neighbours_Å": "S 0.00 0.00 1.38; Pt -1.73 0.29 0.04; Pt 0.54 -1.68 0.05"}}, {"site_under_the_outermost_atoms_Å": 2.3, "the_guest_lies": "beside or over the vacancy, rather than in it", "formation_energy_eV": {"rev-vdW-DF2": 0.47, "RPBE": 0.94, "BEEF-vdW": 0.64, "r²SCAN+rVV10": 0.52, "range": "0.47 eV, 73% of their mean size", "signs": "agree"}, "energy_over_that_at_4.6_Å_eV": {"rev-vdW-DF2": -0.32, "RPBE": -0.34, "BEEF-vdW": -0.3, "r²SCAN+rVV10": -0.43, "range": "0.13 eV, 37% of their mean size", "signs": "agree"}, "in_rev-vdW-DF2": {"move_off_the_site_Å": 0.96, "height_over_the_clean_face's_outermost_atoms_Å": -1.51, "nearest_neighbours_Å": {"Pt": [2.23, 2.4, 2.42, 2.43, 2.43]}, "bader_charge_e": 0.1, "largest_move_of_a_film_atom_Å": 0.39, "it_and_its_neighbours_Å": "S 0.00 0.00 -1.51; Pt -0.82 -0.97 0.33; Pt -0.24 1.87 -0.02; Pt 1.93 0.01 -0.05; Pt -0.16 -2.30 -2.29; Pt -2.26 -0.44 -2.29"}}, {"site_under_the_outermost_atoms_Å": 4.6, "the_guest_lies": "in the site", "formation_energy_eV": {"rev-vdW-DF2": 0.8, "RPBE": 1.28, "BEEF-vdW": 0.93, "r²SCAN+rVV10": 0.96, "range": "0.48 eV, 48% of their mean size", "signs": "agree"}, "in_rev-vdW-DF2": {"move_off_the_site_Å": 0.72, "height_over_the_clean_face's_outermost_atoms_Å": -3.85, "nearest_neighbours_Å": {"Pt": [2.3, 2.3, 2.3]}, "bader_charge_e": 0.06, "largest_move_of_a_film_atom_Å": 0.08, "it_and_its_neighbours_Å": "S 0.00 0.00 -3.85; Pt -1.11 -1.26 -2.28; Pt 1.64 -0.33 -2.28; Pt -0.54 1.59 -2.28"}}], "doubts": ["Some of these results are doubtful; see the notes after them."], "notes_on_the_results": {"doubts": ["The state at 0.0 Å isn't the lowest that was found. A structure with the guest over 2.4 Å from the site lies 0.67 eV lower, in rev-vdW-DF2 on the structures' mesh, and such structures weren't sought for themselves."]}, "run_times": ["rev-vdW-DF2 single points on a crystal at several volumes in VASP (1 atoms): 353 s on 16 vCPUs (Intel Xeon).", "RPBE single points on a crystal at several volumes in VASP (1 atoms): 21 s on 16 vCPUs (AMD EPYC).", "BEEF-vdW single points on a crystal at several volumes in VASP (1 atoms): 467 s on 16 vCPUs (AMD EPYC).", "r²SCAN+rVV10 single points on a crystal at several volumes in VASP (1 atoms): 132 s on 16 vCPUs (AMD EPYC).", "a search with the learned potential PET-MAD, 4 runs (42 atoms): 36 to 59 s each on 16 vCPUs (AMD EPYC).", "rev-vdW-DF2 relaxation of a slab in VASP, with the learned potential PET-MAD choosing the steps, 9 runs (42 atoms): 363 to 856 s each on 16 vCPUs (AMD EPYC, Intel Xeon).", "rev-vdW-DF2 single point on a slab in VASP, with Bader's charges by critic2, 5 runs (42 atoms): 298 to 596 s each on 16 vCPUs (AMD EPYC, Intel Xeon).", "RPBE, BEEF-vdW and r²SCAN+rVV10 single points on a slab in VASP, 4 runs (42 atoms): 1,319 to 2,593 s each on 16 vCPUs (AMD EPYC, Intel Xeon).", "rev-vdW-DF2 test for spin in VASP, 4 runs (42 atoms): 726 to 4,632 s each on 16 vCPUs (AMD EPYC, Intel Xeon).", "rev-vdW-DF2 relaxation of a molecule, and its single points in four functionals, in VASP, 2 runs (2 to 3 atoms): 132 to 206 s each on 16 vCPUs (AMD EPYC)."]}